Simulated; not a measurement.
{"formula": "La5ZnPb3", "space_group": "P6_3/mcm", "property": "magnetic ground state among collinear orders", "method": {"name": "r²SCAN", "program": "dft", "known_error": "On metals with no moment on V to Ni or in an f shell in our tests, it told rightly whether a magnet has a net moment or is an antiferromagnet in 4 of 7, gave moments to 7 of 18 that have no magnetic order, and made weak magnets' moments several times too large. Its competing phases and elements may have used any of our builds. Put on one zero, their energies agreed within 0.13 meV per atom in nine of ten, but about one magnetic run in fifty ended in another state."}, "notes": ["The moments are spins alone, and a site's is that within a sphere whose radius is about 0.4 of its atom's shortest bond.", "A label such as La1 counts that element's sites, in the structure's order.", "The values with spin–orbit coupling rest on a further run, with no atom moved and the spins started along c. All the others leave it out.", "The polarisation is averaged over about 0.1 eV.", "r²SCAN can give a metal moments that are too large, or that the real one lacks, and can choose the wrong order."], "caution": "Some of these results are doubtful; see the notes after them.", "values": {"magnetic_order": "ferromagnetic", "kind_of_order_is_decided_in_this_method": true, "net_moment_μB_per_formula_unit": 2.48, "magnetisation_T": 0.099, "site_moments_μB": {"La1": 0.4, "La2": 0.14, "Zn": 0.11, "Pb": -0.06}, "spin_polarisation_at_fermi_level_percent": 66, "with_spin_orbit": {"sizes_of_spin_moments_μB": {"La": {"from": 0.14, "to": 0.4}}, "net_spin_moment_μB_per_formula_unit": 2.44}, "without_it_on_the_same_k_points": {"sizes_of_spin_moments_μB": {"La": {"from": 0.13, "to": 0.39}}, "net_spin_moment_μB_per_formula_unit": 2.37}, "list_of_orders": [{"order": "parallel spins", "energy_meV_per_magnetic_atom": 0}, {"order": "spins opposed in none of the La1–La1 pairs at 3.48 Å and 1/3 at 5.68 Å", "energy_meV_per_magnetic_atom": 18.8}, {"order": "spins opposed in none of the La1–La1 pairs at 3.48 Å and 2/3 at 5.68 Å", "energy_meV_per_magnetic_atom": 30}, {"order": "spins opposed in none of the La1–La1 pairs at 3.48 Å and all at 5.68 Å (0.3 μB on La)", "energy_meV_per_magnetic_atom": 36}]}, "structure": {"cell": {"a": 9.834, "c": 6.955}, "sites": [["La", "4d", "1/3", "2/3", 0], ["La", "6g", 0.2696, 0, 0.25], ["Zn", "2b", 0, 0, 0], ["Pb", "6g", 0.6235, 0, 0.25]], "relaxed_in": "r²SCAN", "starting_structure": "a calculated one from the Materials Project"}, "ground_state": {"method": "r²SCAN", "program": "dft", "energy_above_hull_meV_per_atom": 38}, "notes_on_the_results": {"notes": ["By their coarse meshes of k-points, the list's energies can be several meV off.", "This is the lowest state found from 13 collinear starts. The list's distances and energies, per magnetic atom, are from rougher runs with fewer k-points, on the structure relaxed from parallel spins. With the full k-points, and relaxed only where that promised a gain, the best other state lies 23 meV per magnetic atom higher. The list leaves out further states, from +43 up. The atoms that count as magnetic here are 2/5 of the La."]}}